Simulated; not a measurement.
{"formula": "CaBi2B4O10", "space_group": "P-1", "property": "Seebeck coefficient against doping and temperature", "of": {"carriers": "electrons"}, "method": {"name": "Boltzmann equation at a constant relaxation time, on r²SCAN's bands with spin–orbit coupling", "program": "The DFT code and BoltzTraP2 26.3.1", "known_error": "In our only tests with gaps over 1 eV in r²SCAN, on three oxides and TiCoSb, whose gaps reach 2.2 eV, it fell short of all 14 measured coefficients, typically by a third. Our checks add no k-points between the lines that a note describes, so a value can occasionally be off by several times what they show, above all where many bands cross near an edge, as in a supercell."}, "notes": ["Each mass is that of one parabolic band with as many electrons and the same conductivity or Seebeck coefficient.", "The values without an axis are for grains of all orientations side by side. In so low a symmetry the axes are the conductivity's principal ones, which are found anew at each doping and temperature.", "While one sign of carrier conducts, the coefficient depends on how the relaxation time changes with energy, and not on its length. The second set of values has scattering in proportion to the density of states, which in doped crystals missed measurements by more, nearly always falling short, and sometimes had the wrong sign.", "The highest power factor is sought among the dopings of 10¹⁷ to 10²¹ per cm³ that give the coefficient the carriers' own sign, and leave the Fermi level within 0.5 eV of the gap.", "Doping only moves the Fermi level in the static crystal's bands, which is crude at 10²¹ per cm³. Phonon drag and polarons are left out, and whether the crystal can be so doped or so heated isn't calculated.", "The remaining notes are on the crystal's structure and ground state.", "With spin–orbit coupling a gap in r²SCAN is usually too narrow, so it needn't be nearer the real one than the gap without."], "values": {"net_doping_per_cm3": [1e+18, 1e+19, 1e+20, 1e+21], "seebeck_coefficient_microvolt_per_K": {"300 K": [-652, -454, -259, -77], "600 K": [-706, -508, -309, -105], "900 K": [-729, -531, -332, -127]}, "seebeck_coefficient_with_scattering_by_density_of_states_microvolt_per_K": {"300 K": [-601, -403, -209, -45], "600 K": [-675, -476, -278, -84], "900 K": [-709, -511, -312, -113]}, "seebeck_coefficient_by_axis_microvolt_per_K": {"best conducting": {"300 K": [-660, -462, -266, -83], "600 K": [-711, -513, -314, -109], "900 K": [-732, -533, -334, -129]}, "second": {"300 K": [-656, -458, -263, -79], "600 K": [-707, -509, -310, -104], "900 K": [-730, -531, -332, -126]}, "third": {"300 K": [-603, -405, -205, 0], "600 K": [-659, -460, -261, -59], "900 K": [-698, -499, -301, -104]}}, "conductivity_over_relaxation_time_1e18_per_ohm_m_s": {"300 K": [0.0064, 0.063, 0.61, 4.5], "600 K": [0.004, 0.04, 0.39, 3.0], "900 K": [0.0028, 0.028, 0.27, 2.2]}, "conductivity_over_relaxation_time_by_axis_1e18_per_ohm_m_s": {"best conducting": {"300 K": [0.013, 0.12, 1.2, 9.5], "600 K": [0.0083, 0.083, 0.81, 6.5], "900 K": [0.006, 0.059, 0.58, 4.7]}, "second": {"300 K": [0.0042, 0.042, 0.41, 3.1], "600 K": [0.0027, 0.027, 0.27, 2.1], "900 K": [0.0019, 0.019, 0.19, 1.5]}, "third": {"300 K": [0.0023, 0.023, 0.21, 0.76], "600 K": [0.00096, 0.0096, 0.09, 0.5], "900 K": [0.00056, 0.0056, 0.053, 0.36]}}, "fermi_level_above_the_conduction_band_bottom_eV": {"300 K": [-0.14, -0.08, -0.01, 0.07], "600 K": [-0.33, -0.22, -0.09, 0.05], "900 K": [-0.55, -0.37, -0.19, 0.01]}, "conductivity_mass_in_electron_masses": {"300 K": [4.4, 4.5, 4.6, 6.3], "600 K": [7.0, 7.0, 7.2, 9.4], "900 K": [10, 10, 10, 13]}, "seebeck_mass_in_electron_masses": {"300 K": [3.4, 3.4, 3.4, 2.7], "600 K": [2.6, 2.6, 2.5, 1.9], "900 K": [2.1, 2.1, 2.0, 1.6]}, "highest_power_factor_over_relaxation_time_1e10_W_per_m_K2_s": {"300 K": 4.9, "600 K": 5.1, "900 K": 4.5}, "doping_at_that_power_factor_per_cm3": {"300 K": 3e+20, "600 K": 4e+20, "900 K": 4e+20}, "seebeck_coefficient_at_that_power_factor_microvolt_per_K": {"300 K": -178, "600 K": -196, "900 K": -200}, "gap_of_these_bands_eV": 3.47}, "structure": {"cell": {"a": 6.651, "b": 6.867, "c": 9.566, "alpha": 93.68, "beta": 108.69, "gamma": 100.78}, "sites": [["Ca", "2i", 0.0331, 0.3754, 0.1727], ["Bi", "2i", 0.2613, 0.8694, 0.3286], ["Bi", "2i", 0.3059, 0.4689, 0.6002], ["B", "2i", 0.1473, 0.8826, 0.6331], ["B", "2i", 0.204, 0.1786, 0.8309], ["B", "2i", 0.3891, 0.6998, 0.0627], ["B", "2i", 0.4063, 0.2561, 0.1055], ["O", "2i", 0.0652, 0.3056, 0.7518], ["O", "2i", 0.0728, 0.6775, 0.6074], ["O", "2i", 0.1112, 0.9684, 0.7577], ["O", "2i", 0.1967, 0.6522, 0.0814], ["O", "2i", 0.2181, 0.1856, 0.989], ["O", "2i", 0.2453, 0.988, 0.5479], ["O", "2i", 0.3524, 0.6112, 0.4114], ["O", "2i", 0.3945, 0.6946, 0.918], ["O", "2i", 0.4044, 0.2911, 0.2456], ["O", "2i", 0.4214, 0.2443, 0.8199]], "relaxed_in": "r²SCAN", "starting_structure": "a guess, made by putting other elements into another crystal's structure, and relaxing or resizing it with learned potentials"}, "ground_state": {"method": "r²SCAN", "program": "dft", "energy_above_hull_meV_per_atom": 0, "magnetic_order": "none"}, "notes_on_the_results": {"notes": ["The bands have a gap of 3.47 eV, against a gap of 4.10 eV without spin–orbit coupling.", "Within 0.3 eV of their bottom, the conduction bands have minima at the zone-boundary point k = (0.5, 0, 0) (one valley). Here k is in the reciprocal axes of the conventional cell. Valleys with a barrier of under 15 meV between them count as one. Where two bands cross, the interpolation can make the crossing look like a valley.", "The sums count the calculated bands' states within 1.2 eV of the band edges, with BoltzTraP2's limit on the Fermi function's argument (fd._FD_XMAX) set to 60. For the second set, our script finds the mean squared velocity at each energy in bins of 0.005 meV, on up to eight randomly shifted k-meshes.", "BoltzTraP2 interpolated the bands from 587 k-points that symmetry leaves distinct, and misses further points near the edges by about 1 meV. The crystal's lattice planes lie up to 9.0 Å apart, so each k-point near a band edge was put on a line of 16 across the zone, at right angles to those planes. As a check, the sums were repeated with lines of half as many, and with a Fourier series that is smoother from one line to the next, each time with other random shifts. That changes the given tables of Seebeck coefficients and conductivities by 1% or less, with a coefficient's size taken as at least 86 μV/K and at most 500.", "The remaining notes are on the crystal's structure and ground state.", "Without spin–orbit coupling, a wide gap in r²SCAN of an oxide of Bi is typically within about 10% of the measured edge of absorption."]}, "run_times": {"this_property": ["r²SCAN+SOC single point with band energies, 2 runs (34 atoms, 24 k-points): 78 s (bands at 61 k-points) and 4.0 min (bands at 141 k-points) on 16 vCPUs (Intel Xeon).", "r²SCAN+SOC single point with band energies, 3 runs (34 atoms, 24 k-points): from 4.7 min (bands at 144 k-points) to 6.5 min (bands at 143 k-points) on 16 vCPUs (Intel Xeon), summing to 17 min.", "BoltzTraP2, band interpolation and Boltzmann transport, 3 runs (34 atoms, 13 bands): from 15 s (295 irreducible k-points) to 21 s (587 irreducible k-points) on 4 vCPUs (AMD EPYC), summing to 56 s.", "BoltzTraP2, band interpolation and search for valleys (34 atoms, 13 bands, 162 irreducible k-points): 1 s on 4 vCPUs (AMD EPYC).", "Together these used 5.9 vCPU-hours."]}}